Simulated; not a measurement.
{"formula": "MgZr3Ti2", "space_group": "P4/mmm", "property": "relaxed structure and formation energy", "method": {"name": "r²SCAN", "program": "dft", "known_error": "On alloys and other crystals with few anions or none in our tests, it missed measured formation enthalpies by 0.05 eV per atom and volumes by 1.5% on average. Its competing phases and elements may have used any of our builds. Put on one zero, their energies agreed within 0.13 meV per atom in nine of ten, but about one magnetic run in fifty ended in another state."}, "notes": ["A learned potential took the relaxation's first steps, and DFT finished it. No distortion of lower symmetry was looked for, except any that an order of spins or orbitals brings, so the crystal may be unstable against one.", "The hull is built from a list of measured and predicted phases of these elements, in the same method. Most of those were relaxed by a learned potential and then loosely by DFT, which in a few left the potential's cell as it was.", "In our tests the cohesive energies of 22 transition metals missed by 0.4 eV per atom on average, and a compound carries its elements' errors in proportion.", "The states at the Fermi level are averaged over about 0.1 eV.", "A label such as Zr1 counts that element's sites, in the structure's order.", "The formation energy is relative to hcp Mg, ω-Zr (lower in r²SCAN than its usual form) and ω-Ti (lower in r²SCAN than its usual form).", "Our list of phases has no other structure of this formula, so none was compared."], "values": {"formation_energy_eV_per_atom": 0.04, "energy_above_hull_meV_per_atom": 48, "cohesive_energy_eV_per_atom": 4.65, "band_gap_eV": 0.0, "states_at_fermi_level_per_eV_per_atom": 1.01, "unenhanced_sommerfeld_coefficient_mJ_per_K2_per_mol_of_atoms": 2.38, "density_g_per_cm3": 5.12, "volume_Å3_per_atom": 21.27, "magnetic_order": "none", "dimensions_of_bonding": 3, "is_polar": false, "nearest_neighbours_Å": {"Zr–Ti": 2.99, "Mg–Mg": 3.05, "Zr–Zr": 3.05}, "neighbours": {"Mg": "4 Mg at 3.05 Å and 8 Zr at 3.38 Å [cuboctahedron]", "Zr1": "4 Zr at 3.05 Å and 8 Ti at 3.07 Å [cuboctahedron]", "Zr2": "4 Ti at 2.99 Å, 4 Zr at 3.05 Å and 4 Mg at 3.38 Å [cuboctahedron]", "Ti": "8 Zr (4 at 2.99 and 4 at 3.07 Å) and 4 Ti at 3.05 Å [cuboctahedron]"}, "lowest_mixture_of_other_formulas": [{"formula": "MgZr", "space_group": "P4/nmm", "share_of_atoms": 0.333, "formation_energy_eV_per_atom": -0.023, "structure_is_from": "OQMD"}, {"formula": "Ti", "share_of_atoms": 0.333}, {"formula": "Zr", "share_of_atoms": 0.333}], "energy_above_that_mixture_meV_per_atom": 48}, "structure": {"cell": {"a": 3.052, "c": 13.697}, "sites": [["Mg", "1a", 0, 0, 0], ["Zr", "1d", 0.5, 0.5, 0.5], ["Zr", "2h", 0.5, 0.5, 0.1897], ["Ti", "2g", 0, 0, 0.3404]], "relaxed_in": "r²SCAN", "before_relaxation": {"source": "a calculated one from the Alexandria database", "space_group": "P4/mmm", "cell": {"a": 3.054, "c": 13.648}, "sites": [["Mg", "1a", 0, 0, 0], ["Zr", "1d", 0.5, 0.5, 0.5], ["Zr", "2h", 0.5, 0.5, 0.189], ["Ti", "2g", 0, 0, 0.3407]]}}, "notes_on_the_results": {"notes": ["No lower state came from starting with parallel or opposed spins."]}, "run_times": {"relaxation_and_ground_state": ["The learned potential PET-MAD, first guess at the structure, which DFT may not use (6 atoms): 12 s on 4 vCPUs (AMD EPYC).", "r²SCAN single point, 18 runs: from 6 s (6 atoms, 324 k-points, light settings) to 27 s (12 atoms, 196 k-points, spin-polarised, light settings) on 4 vCPUs (AMD EPYC), summing to 4.4 min.", "r²SCAN single point (12 atoms, 200 k-points, spin-polarised, light settings): 11 s on 16 vCPUs (AMD EPYC).", "r²SCAN relaxation (6 atoms, 288 k-points, 8 steps): 18 s on 4 vCPUs (AMD EPYC).", "r²SCAN relaxation (6 atoms, 676 k-points, 5 steps): 7 s on 16 vCPUs (AMD EPYC).", "r²SCAN single point with band energies (6 atoms, 324 k-points, bands at 198 k-points): 13 s on 4 vCPUs (AMD EPYC).", "Together these used 25 vCPU-minutes."]}}